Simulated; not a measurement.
{"formula": "AgHg3Cl8", "space_group": "P-1", "property": "Bader charges", "method": {"name": "r²SCAN+rVV10, with Bader's analysis of the density", "program": "our DFT code", "known_error": "In our tests on over 100 crystals, our DFT code's and VASP's mean charges of an element differed by 0.01 e in the median, and by about 0.3 e at most, in perchlorates, where our DFT code's match a calculation with all the electrons."}, "notes": ["A Bader charge is not an oxidation state: in a salt it's usually smaller, and in an alloy it also counts how the atoms share the space.", "Our own script averages the atoms' charges, and gives any maximum of the density on a bond between two like atoms of a non-metal or metalloid to those atoms.", "The values leave out spin–orbit coupling.", "The remaining notes are on the crystal's structure and ground state.", "Without a U, the gap in r²SCAN+rVV10 of a compound with moments on an open d shell can be several times too narrow.", "r²SCAN+rVV10 can choose the wrong magnetic order, or give one to a crystal that really has none."], "structure": {"cell": {"a": 7.09, "b": 7.588, "c": 7.389, "alpha": 119.84, "beta": 109.33, "gamma": 95.06}, "sites": [["Ag", "1a", 0, 0, 0], ["Hg", "1c", 0, 0.5, 0], ["Hg", "1f", 0.5, 0, 0.5], ["Hg", "1h", 0.5, 0.5, 0.5], ["Cl", "2i", 0.2434, 0.785, -0.0073], ["Cl", "2i", 0.2337, 0.2498, -0.0152], ["Cl", "2i", 0.2297, 0.7737, 0.4856], ["Cl", "2i", 0.2542, 0.2894, 0.5213]], "relaxed_in": "r²SCAN+rVV10", "starting_structure": "a calculated one from the Alexandria database"}, "values": {"mean_charges_e": {"Ag": 0.85, "Hg": 0.92, "Cl": -0.45}, "mean_basin_volumes_Å3": {"Ag": 17.2, "Hg": 20.9, "Cl": 28.5}}, "ground_state": {"method": "r²SCAN+rVV10", "program": "our DFT code", "energy_above_hull_meV_per_atom": 18, "magnetic_order": "antiferromagnetic"}, "run_times": {"this_property": ["Our DFT code, r²SCAN+rVV10 single point with Bader charges (24 atoms, 75 k-points, spin-polarised): 53 s on 16 vCPUs (AMD EPYC)."]}}